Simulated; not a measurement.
{"formula": "CaAg2GeS4", "space_group": "I222", "property": "electronic permittivity and Born charges", "method": {"name": "HSE06 perturbation theory, with the ions held, on the structure from r²SCAN", "program": "dft", "known_error": "In our tests of HSE06 on 19 crystals without moments, the electronic permittivity was typically 2% from the measured one, and at worst 35% too low."}, "notes": ["The indices and the reflectance, at normal incidence, hold well below the gap and above the vibrations, and the polarisability is by Clausius and Mossotti's relation. A single permittivity is a mean over directions, and the single index and the reflectance follow from the mean electronic permittivity. The principal indices are listed lowest first, and the birefringence is their spread.", "Tensors have x along a and y in the plane of a and b, and a Born tensor is that of the atom at its site's listed position, with a row for each direction of the field.", "The structure's stability wasn't tested in HSE06.", "The remaining notes are on the crystal's structure and ground state.", "r²SCAN puts Cu's and Ag's filled d levels too high, so such a compound's gap is typically 0.6 to 1.1 eV too narrow, and can close."], "caution": "Some of these results are doubtful; see the notes after them.", "values": {"electronic_permittivity": 5.81, "refractive_index": 2.41, "principal_refractive_indices": [2.269, 2.452, 2.506], "birefringence": 0.237, "reflectance_below_the_gap": 0.171, "electronic_polarisability_Å3_per_formula_unit": 25.8, "electronic_permittivity_tensor": [[6.28, 0, 0], [0, 5.15, 0], [0, 0, 6.01]], "born_charges_e": [{"site": "Ag", "mean": 1.11, "tensor": [[1.33, 0, 0.09], [0, 0.57, 0], [0.22, 0, 1.44]]}, {"site": "Ca", "mean": 2.67, "tensor": [[2.3, 0, 0], [0, 3.14, 0], [0, 0, 2.57]]}, {"site": "Ge", "mean": 2.81, "tensor": [[2.93, 0, 0], [0, 3.02, 0], [0, 0, 2.49]]}, {"site": "S", "mean": -1.93, "tensor": [[-1.97, -0.15, 0.48], [0, -1.83, 0.23], [0.32, 0.31, -1.98]]}]}, "structure": {"cell": {"a": 6.842, "b": 7.147, "c": 7.164}, "sites": [["Ag", "4g", 0, 0.2914, 0], ["Ca", "2b", 0.5, 0, 0], ["Ge", "2c", 0, 0, 0.5], ["S", "8k", 0.1866, 0.1817, 0.3225]], "relaxed_in": "r²SCAN", "starting_structure": "a calculated one, made by putting other elements into a structure from the Materials Project or the Crystallography Open Database and relaxing it with the learned potential PET-OMat"}, "ground_state": {"method": "r²SCAN", "program": "dft", "energy_above_hull_meV_per_atom": 33, "magnetic_order": "none"}, "notes_on_the_results": {"notes": ["Those differ slightly, which adds to the error of any difference between the runs, and can by itself fail a check.", "The field's k-mesh was a little too coarse. So HSE06's response is corrected by two thirds of the change that r²SCAN shows from that mesh to a converged one, since HSE06's electronic permittivity changed by about that share in our tests. Uncorrected, the mean electronic permittivity is 5.70.", "Where the gap without exact exchange is narrow or closed, as it is here, HSE06's electronic permittivity can be far off."]}, "run_times": {"this_property": ["HSE06 single point (8 atoms, 45 k-points): 12 s on 16 vCPUs (AMD EPYC).", "HSE06 DFPT permittivity and Born charges with their ground state (8 atoms, 45 k-points): 11 min on 16 vCPUs (AMD EPYC).", "r²SCAN DFPT permittivity and Born charges with their ground state (8 atoms, 45 k-points): 3.4 min on 4 vCPUs (Intel Xeon).", "r²SCAN DFPT permittivity and Born charges with their ground state (8 atoms, 5×5×5 k-mesh, further k-points of its own for the field's response): 15 s on 16 vCPUs (AMD EPYC).", "Together these used 3.2 vCPU-hours."]}}